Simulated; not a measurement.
{"formula": "AgMn2SnSe4", "space_group": "I-42m", "property": "magnetic moments under pressure", "method": {"name": "r²SCAN+rVV10, from cells of slightly less and more volume with the shape and atoms relaxed, at 0 K", "program": "dft", "known_error": "In our tests of r²SCAN on three strongly magnetic metals, the net moment's fall with pressure was within 12% of the measured one in two of them, but three times too small in YFe₂, and in 29 crystals whose d ln m/d ln V was 1 or more, another meta-GGA found no magnetic order in half, and typically differed by a factor of two in the rest."}, "notes": ["The values leave out spin–orbit coupling.", "The remaining notes are on the crystal's structure and ground state.", "Without a U, r²SCAN+rVV10 can turn an insulating sulfide or selenide with moments into a metal, as r²SCAN did GaV₄S₈ in our tests, though most such metals had no gap in HSE06 either.", "r²SCAN+rVV10 can give a metal moments that are too large, or that the real one lacks, and can choose the wrong order."], "structure": {"cell": {"a": 5.957, "c": 12.112}, "sites": [["Ag", "2a", 0, 0, 0], ["Mn", "4d", 0, 0.5, 0.25], ["Sn", "2b", 0, 0, 0.5], ["Se", "8i", 0.2452, 0.2452, 0.1356]], "relaxed_in": "r²SCAN+rVV10", "starting_structure": "a calculated one from the Alexandria database"}, "values": {"log_moment_slope_with_log_volume": 0.25, "hydrostatic_bulk_modulus_GPa": 50.7}, "ground_state": {"method": "r²SCAN+rVV10", "program": "dft", "energy_above_hull_meV_per_atom": 104, "magnetic_order": "ferromagnetic"}, "notes_on_the_results": {"notes": ["With 2% less and more volume (steps of 0.02 in ln V), and the shape and atoms relaxed, in the same magnetic order, the pressure changes by +1.06 and −0.97 GPa, which is a bulk modulus of 50.7 GPa. Each 1% of volume changes a by 0.37% and c by 0.26%.", "The integral of the spin density's size, which is 1.25 μB per atom, changes by −0.52% when squeezed and by +0.50% when stretched, so d ln m/d ln V is 0.25. The net moment doesn't change."]}, "run_times": {"this_property": ["r²SCAN+rVV10 relaxation in a fixed cell, 5 runs (8 atoms, 392 k-points, spin-polarised): from 20 s to 24 s (both of those: 2 steps) on 16 vCPUs (AMD EPYC), summing to 1.8 min."]}}